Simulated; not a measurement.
{"formula": "LiZnNbO4", "space_group": "P4_322", "property": "Raman spectrum", "method": {"name": "harmonic modes at Γ, from force constants, Born charges and Raman tensors by perturbation theory in r²SCAN, with Placzek's formula for a powder's areas at 532 nm and 300 K, off resonance", "program": "The DFT code, with our own scripts for the modes, their symmetries and their areas", "known_error": "In our tests on 40 insulators, half of 110 measured Raman lines were met within 1.4%, and nine in ten within 7%; the line of largest area was the one that is measured strongest in 8 of 10 crystals (whose spectra we took from memory), and no efficiency was set against a measured one."}, "notes": ["Strongest means of largest area. Widths aren't calculated, and a narrow line may stand taller.", "Only a few kinds of bond are examined in naming a mode's motion, so it may also stretch others.", "Stability away from Γ wasn't calculated.", "The remaining notes are on the crystal's structure and ground state.", "In a wide-gap oxide of Ti, V, Nb, Ta, Mo or W, the gap in r²SCAN is typically 0 to 15% below the measured edge of absorption, by our tests."], "structure": {"cell": {"a": 6.075, "c": 8.356}, "sites": [["Li", "4a", 0, 0.2153, 0], ["Zn", "4c", 0.2589, 0.2589, 0.625], ["Nb", "4b", 0.5, 0.2128, 0], ["O", "8d", 0.0163, 0.2631, 0.2529], ["O", "8d", 0.2657, 0.4816, 0.0159]], "relaxed_in": "r²SCAN", "starting_structure": "a measured one from the Crystallography Open Database"}, "values": {"lines_allowed_by_symmetry": 50, "strongest_line_cm-1": 810, "strongest_line_percent_of_area": 30, "strongest_line_efficiency_1e-9_per_cm_per_sr": 340, "total_efficiency_1e-9_per_cm_per_sr": 1200, "lines": [{"frequency_cm-1": 90, "symmetry": "B2", "area_percent_of_strongest": 26, "kinetic_energy_and_motion": "Nb 60%, Zn 28%"}, {"frequency_cm-1": 102, "symmetry": "B1", "area_percent_of_strongest": 2, "kinetic_energy_and_motion": "Nb 48%, Zn 39%"}, {"frequency_cm-1": 117, "symmetry": "A1", "area_percent_of_strongest": 9, "kinetic_energy_and_motion": "Zn 62%, Nb 26%"}, {"frequency_cm-1": 120, "symmetry": "E", "area_percent_of_strongest": 1, "kinetic_energy_and_motion": "Nb 52%, Zn 23%, O 19%"}, {"frequency_cm-1": 134, "symmetry": "B2", "area_percent_of_strongest": 8, "kinetic_energy_and_motion": "Zn 47%, O 26%, Nb 21%"}, {"frequency_cm-1": 135, "symmetry": "E", "area_percent_of_strongest": 8, "kinetic_energy_and_motion": "Zn 53%, O 22%, Nb 21%"}, {"frequency_cm-1": 152, "symmetry": "B1", "area_percent_of_strongest": 1, "kinetic_energy_and_motion": "Zn 81%, O 19%"}, {"frequency_cm-1": 153, "symmetry": "E", "area_percent_of_strongest": 2, "kinetic_energy_and_motion": "Zn 58%, Nb 32%"}, {"frequency_cm-1": 167, "symmetry": "E", "area_percent_of_strongest": 2, "kinetic_energy_and_motion": "Zn 57%, O 27%"}, {"frequency_cm-1": 190, "symmetry": "B1", "area_percent_of_strongest": 7, "kinetic_energy_and_motion": "Zn 32%, Li 31%, Nb 21%"}, {"frequency_cm-1": 205, "symmetry": "E", "area_percent_of_strongest": "<1", "kinetic_energy_and_motion": "O 64%"}, {"frequency_cm-1": 220, "symmetry": "A1", "area_percent_of_strongest": 15, "kinetic_energy_and_motion": "O 47%, Nb 36%, Zn 17%"}, {"frequency_cm-1": 231, "symmetry": "E", "area_percent_of_strongest": "<1", "kinetic_energy_and_motion": "O 48%, Zn 25%, Nb 20%"}, {"frequency_cm-1": 240, "symmetry": "B2", "area_percent_of_strongest": 15, "kinetic_energy_and_motion": "O 91%"}, {"frequency_cm-1": 243, "symmetry": "B1", "area_percent_of_strongest": 2, "kinetic_energy_and_motion": "Li 46%, O 40%"}, {"frequency_cm-1": 246, "symmetry": "E", "area_percent_of_strongest": 1, "kinetic_energy_and_motion": "Li 75%, O 21%"}, {"frequency_cm-1": 252, "symmetry": "B2", "area_percent_of_strongest": 2, "kinetic_energy_and_motion": "O 52%, Nb 44%"}, {"frequency_cm-1": 267, "symmetry": "A1", "area_percent_of_strongest": 4, "kinetic_energy_and_motion": "O 53%, Li 22%, Nb 19%"}, {"frequency_cm-1": 267, "symmetry": "B1", "area_percent_of_strongest": 4, "kinetic_energy_and_motion": "O 81%, Zn 19%"}, {"frequency_cm-1": 275, "symmetry": "E", "area_percent_of_strongest": 4, "kinetic_energy_and_motion": "O 68%, Li 17%"}, {"frequency_cm-1": 288, "symmetry": "B2", "area_percent_of_strongest": 2, "kinetic_energy_and_motion": "O 42%, Nb 32%, Zn 17%"}, {"frequency_cm-1": 295, "symmetry": "B2", "area_percent_of_strongest": 1, "kinetic_energy_and_motion": "Li 84%"}, {"frequency_cm-1": 296, "symmetry": "E", "area_percent_of_strongest": 3, "kinetic_energy_and_motion": "O 72%, Nb 23%"}, {"frequency_cm-1": 315, "symmetry": "A1", "area_percent_of_strongest": 10, "kinetic_energy_and_motion": "O 55%, Li 36%"}, {"frequency_cm-1": 323, "symmetry": "E", "area_percent_of_strongest": "<1", "kinetic_energy_and_motion": "O 55%, Li 30%"}, {"frequency_cm-1": 343, "symmetry": "A1", "area_percent_of_strongest": 29, "kinetic_energy_and_motion": "O 54%, Li 37%"}, {"frequency_cm-1": 380, "symmetry": "E", "area_percent_of_strongest": "<1", "kinetic_energy_and_motion": "O 46%, Li 37%"}, {"frequency_cm-1": 384, "symmetry": "B1", "area_percent_of_strongest": 5, "kinetic_energy_and_motion": "O 70%, Zn 17%; stretches Zn–O"}, {"frequency_cm-1": 401, "symmetry": "E", "area_percent_of_strongest": 3, "kinetic_energy_and_motion": "O 81%; stretches Zn–O"}, {"frequency_cm-1": 409, "symmetry": "B2", "area_percent_of_strongest": "<1", "kinetic_energy_and_motion": "O 72%, Li 22%"}, {"frequency_cm-1": 437, "symmetry": "E", "area_percent_of_strongest": "<1", "kinetic_energy_and_motion": "Li 59%, O 38%"}, {"frequency_cm-1": 444, "symmetry": "E", "area_percent_of_strongest": "<1", "kinetic_energy_and_motion": "O 88%; stretches Nb–O"}, {"frequency_cm-1": 448, "symmetry": "B1", "area_percent_of_strongest": 1, "kinetic_energy_and_motion": "O 90%"}, {"frequency_cm-1": 453, "symmetry": "A1", "area_percent_of_strongest": 2, "kinetic_energy_and_motion": "O 92%"}, {"frequency_cm-1": 462, "symmetry": "B2", "area_percent_of_strongest": 9, "kinetic_energy_and_motion": "O 74%, Li 25%; stretches Nb–O"}, {"frequency_cm-1": 476, "symmetry": "E", "area_percent_of_strongest": 4, "kinetic_energy_and_motion": "O 88%; stretches Nb–O"}, {"frequency_cm-1": 479, "symmetry": "B1", "area_percent_of_strongest": 3, "kinetic_energy_and_motion": "O 84%; stretches Nb–O and Zn–O"}, {"frequency_cm-1": 492, "symmetry": "A1", "area_percent_of_strongest": 26, "kinetic_energy_and_motion": "O 100%; stretches Nb–O"}, {"frequency_cm-1": 503, "symmetry": "E", "area_percent_of_strongest": 1, "kinetic_energy_and_motion": "O 69%, Li 20%"}, {"frequency_cm-1": 520, "symmetry": "B2", "area_percent_of_strongest": "<1", "kinetic_energy_and_motion": "Li 46%, O 41%"}, {"frequency_cm-1": 572, "symmetry": "B1", "area_percent_of_strongest": 4, "kinetic_energy_and_motion": "O 90%; stretches Nb–O"}, {"frequency_cm-1": 599, "symmetry": "E", "area_percent_of_strongest": 9, "kinetic_energy_and_motion": "O 89%; stretches Nb–O and Zn–O"}, {"frequency_cm-1": 613, "symmetry": "B2", "area_percent_of_strongest": 2, "kinetic_energy_and_motion": "O 95%; stretches Nb–O and Zn–O"}, {"frequency_cm-1": 649, "symmetry": "E", "area_percent_of_strongest": "<1", "kinetic_energy_and_motion": "O 85%; stretches Nb–O"}, {"frequency_cm-1": 656, "symmetry": "A1", "area_percent_of_strongest": "<1", "kinetic_energy_and_motion": "O 94%; stretches Nb–O and Zn–O"}, {"frequency_cm-1": 717, "symmetry": "E", "area_percent_of_strongest": "<1", "kinetic_energy_and_motion": "O 89%; stretches Nb–O"}, {"frequency_cm-1": 727, "symmetry": "B2", "area_percent_of_strongest": 6, "kinetic_energy_and_motion": "O 85%; stretches Nb–O"}, {"frequency_cm-1": 759, "symmetry": "B1", "area_percent_of_strongest": 3, "kinetic_energy_and_motion": "O 98%; stretches Nb–O"}, {"frequency_cm-1": 792, "symmetry": "E", "area_percent_of_strongest": "<1", "kinetic_energy_and_motion": "O 94%; stretches Nb–O"}, {"frequency_cm-1": 810, "symmetry": "A1", "area_percent_of_strongest": 100, "kinetic_energy_and_motion": "O 95%; stretches Nb–O"}], "optical_modes_by_where_symmetry_allows_them": {"Raman": "9A1 + 10B1 + 11B2", "infrared": "11A2", "Raman and infrared": "20E"}, "mean_electronic_permittivity": 4.22}, "ground_state": {"method": "r²SCAN", "program": "dft", "energy_above_hull_meV_per_atom": 0, "magnetic_order": "none"}, "notes_on_the_results": {"notes": ["In the vibration at 810 cm⁻¹, with the largest move of an atom taken as 0.1 Å, the first-order changes of length include +0.01 to +0.11 Å for Nb–O (1.87 to 2.17 Å long, and changing most at 1.87) and −0.07 to −0.04 Å for Zn–O (1.96 to 1.97 Å long).", "For the three strongest lines, the sites with at least 15% of the kinetic energy are: O1 (81%) in the A1 line at 810 cm⁻¹; O2 (46%) and Li (37%) in the A1 line at 343 cm⁻¹; Nb (60%) and Zn (28%) in the B2 line at 90 cm⁻¹. An element's sites are numbered in the structure's order.", "Polar modes are given at their transverse frequencies, with only the Raman area that is scattered within about 15 cm⁻¹ of those. Their longitudinal and oblique waves scatter at other frequencies, up to 835 cm⁻¹, and are left out of the lines, the total and the shares."]}, "run_times": {"this_property": ["r²SCAN DFPT Γ-point phonons, permittivity and Born charges with their ground state (28 atoms, 36 k-points, further k-points of its own for the field's response): 75 s on 16 vCPUs (AMD EPYC).", "r²SCAN DFPT Raman tensors and χ⁽²⁾ with their ground state (28 atoms, 18 k-points, 48-point k-mesh for the density and further k-points of its own for the field's response): 88 s on 16 vCPUs (Intel Xeon).", "Together these used 43 vCPU-minutes."]}}